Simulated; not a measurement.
{"formula": "CaCdSn2Se4", "space_group": "P2/m", "property": "point defect", "of": {"defect": "Sn vacancy", "site": ["Sn", "1f", 0, 0.5, 0.5]}, "method": {"name": "HSE06 supercell at one k-point, with the atoms held where r²SCAN+rVV10 left them after a search in PBEsol, and corrected for its size", "program": "VASP 6.6.1, with our DFT code for the band gap and the permittivities, and pydefect 0.10.1 for the correction", "known_error": "This sort of defect wasn't checked systematically, but donors' levels deeper than 0.1 eV were 0.3 eV from measured ones on average, and anion vacancies' 0.5 eV; those tests had no host whose gap r²SCAN closes."}, "notes": ["At a charge of 0 or above, the vacancy's holes can bond the anions around it in many ways. So further starting structures brought those anions together, or moved one towards the empty site. The most promising new structures, if any, were also relaxed in r²SCAN+rVV10, and count where it finds them clearly lower. A still lower one isn't ruled out.", "A shallow level's depth isn't the hybrid's own, since the model takes its mass and permittivity from the study in r²SCAN.", "The values leave out spin–orbit coupling."], "caution": "Some of these results are doubtful; see the notes after them.", "values": {"host_band_gap_eV": 0.27, "stable_charges": [0, -1, -2], "transition_levels": [{"charges": "0/-1", "above_valence_band_eV": 0.0, "below_conduction_band_eV": 0.27, "kind": "shallow acceptor"}, {"charges": "-1/-2", "above_valence_band_eV": 0.0, "below_conduction_band_eV": 0.27, "kind": "shallow acceptor"}]}, "structure": {"cell": {"a": 7.232, "b": 4.174, "c": 7.271, "beta": 109.65}, "sites": [["Ca", "1a", 0, 0, 0], ["Cd", "1e", 0.5, 0.5, 0], ["Sn", "1f", 0, 0.5, 0.5], ["Sn", "1g", 0.5, 0, 0.5], ["Se", "2m", 0.2599, 0, 0.764], ["Se", "2n", 0.2494, 0.5, 0.2411]], "relaxed_in": "r²SCAN+rVV10", "starting_structure": "a calculated one from the Alexandria database"}, "ground_state": {"method": "r²SCAN+rVV10", "program": "our DFT code", "energy_above_hull_meV_per_atom": 81, "magnetic_order": "none"}, "notes_on_the_results": {"notes": ["Charges from +2 to −2 were calculated, in a supercell of 48 atoms whose images lie 11.0 Å apart. There, at one mean-value k-point, away from Γ, VASP relaxed 32 defect structures with PBEsol, and then, with r²SCAN+rVV10, the best at each charge that the defect held. A relaxation stops, often at its first step in the second functional, once it is predicted to gain under 4 meV more in the first or 8 meV in the second, and that gain is counted. One that runs out of steps may have up to 50 meV left. The size correction (after Kumagai and Oba) uses a static permittivity of 91 to 124 by axis, from our DFT code's perturbation theory with r²SCAN. That functional gives this crystal next to no gap, so the permittivity is a rough one, from a coarse k-mesh that avoids the points of high symmetry, and with the response to a field in HSE06. Of two sites it is on the one that is lowest at a charge of −2, by 0.60 eV in PBEsol. Its other charges were started only there, and on another site its levels may differ.", "VASP then ran HSE06 on three of the defect's structures and on the perfect cell, with the atoms held. Those are the states that were stable in r²SCAN or might become so, and the hybrid hasn't tested any other charge. The valence-band top is the perfect cell's highest level, moved by r²SCAN's step from its k-point to the true top, and the gap of 0.3 eV is HSE06's by our DFT code.", "As the Fermi level rises through the gap, the defect's charge goes from 0 to −1, then −2. (0/−1) is shallow: no deeper state of its hole was found, and a hydrogen-like model with a calculated band mass of 0.33 free-electron masses binds it by under 0.01 eV. (−1/−2) is shallow: no deeper state of its hole was found, and a hydrogen-like model with a calculated band mass of 0.33 free-electron masses binds it by under 0.01 eV. No positive state was found to be stable in the gap.", "Counting from the valence-band top, the study from r²SCAN+rVV10's energies, in the same gap, has (0/−1) shallow, under 0.01 eV from the valence-band top by a hydrogen-like model; (−1/−2) shallow, under 0.01 eV from the valence-band top by a hydrogen-like model.", "At a charge of −2, its 6 nearest Se (at first 3.02 Å away) move about 0.1 Å outwards.", "With so narrow a gap in r²SCAN the bands are far from parabolic, so the band mass is rough, and so is a shallow level's depth.", "In r²SCAN+rVV10 the crystal's bands meet or nearly do, so its step to the valence-band top is rough.", "The remaining notes are on the crystal's structure and ground state.", "The ground state's bands, in r²SCAN+rVV10, touch or overlap only slightly, and that functional can close a real gap."]}, "run_times": {"this_property": ["Our DFT code, r²SCAN single point, 2 runs (8 atoms): 12 s (48 k-points) and 30 s (200 k-points) on 4 vCPUs (Intel Xeon).", "Our DFT code, r²SCAN single point with band energies, 2 runs (8 atoms, 120 k-points): 12 s (bands at 193 k-points) and 49 s (bands at 951 k-points) on 16 vCPUs.", "Our DFT code, r²SCAN single point with band energies, 2 runs (8 atoms): 22 s (120 k-points, bands at 10 k-points) and 24 s (96 k-points, bands at 4 k-points) on 4 vCPUs (Intel Xeon).", "Our DFT code, HSE06 single point with band energies, 2 runs (8 atoms, 80 k-points): 1.9 min (bands at 2 k-points) and 3.8 min (bands at 5 k-points) on 16 vCPUs.", "Our DFT code, r²SCAN DFPT permittivity and Born charges with their ground state (8 atoms, 48 k-points): 2.9 min on 16 vCPUs (Intel Xeon).", "Our DFT code, HSE06 DFPT permittivity and Born charges with their ground state (8 atoms, 48 k-points): 14 min on 32 vCPUs (Intel Xeon).", "Our DFT code, r²SCAN DFPT Γ-point phonons with their ground state (8 atoms, 48 k-points): 8.3 min on 16 vCPUs (Intel Xeon).", "pydefect, finite-size charge corrections, 30 runs: 1 to 3 s each on 4 vCPUs (AMD EPYC), summing to 73 s.", "Its runs, timed or not, include those on the perfect crystal, and the semilocal search for the defect's structures."]}}